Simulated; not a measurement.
{"formula": "Sr2IBr3", "space_group": "R-3m", "property": "spin–orbit splittings at the band edges", "method": {"name": "r²SCAN with spin–orbit coupling", "program": "dft", "known_error": "In our tests on 11 semiconductors with no atom heavier than tellurium, r²SCAN's split-off energies were typically 5% under the measured ones (in Carrier and Wei, arXiv:cond-mat/0403409), while its gaps are usually too narrow, and its spin splittings have had only one test against measurement (Sakano et al., arXiv:1205.3005)."}, "notes": ["The bands, and so the gap, were made self-consistent with spin–orbit coupling, with no atom moved.", "The crystal has an inversion, which with time reversal keeps every level twofold, so no band's spins are split.", "The remaining notes are on the crystal's structure and ground state.", "The gap of a halide in r²SCAN+rVV10 is typically 25 to 35% too narrow, by our tests.", "With spin–orbit coupling a gap in r²SCAN+rVV10 is usually too narrow, so it needn't be nearer the real one than the gap without."], "values": {"r²SCAN_gap_without_the_coupling_eV": 4.58, "r²SCAN_gap_with_the_coupling_eV": 4.41, "valence_top_at": "Γ", "conduction_bottom_at": "Γ", "valence_spin_splitting_meV": 0, "valence_spin_splitting_coefficient_α_eV_Å": 0, "conduction_spin_splitting_meV": 0, "conduction_spin_splitting_coefficient_α_eV_Å": 0}, "structure": {"cell": {"a": 9.283, "c": 18.686}, "sites": [["Sr", "3a", 0, 0, 0], ["Sr", "9e", 0.5, 0, 0], ["I", "6c", 0, 0, 0.2329], ["Br", "18h", 0.1642, 0.8358, 0.5873]], "relaxed_in": "r²SCAN+rVV10", "starting_structure": "a calculated one from the Alexandria database"}, "ground_state": {"method": "r²SCAN+rVV10", "program": "dft", "energy_above_hull_meV_per_atom": 66, "magnetic_order": "none"}, "notes_on_the_results": {"notes": ["Without the coupling, neither edge is a threefold level that lies clear of the other bands, so no split-off energy is given."]}, "run_times": {"this_property": ["r²SCAN single point, 2 runs (12 atoms): 12 s (3×3×3 k-mesh) and 16 s (80 k-points) on 4 vCPUs (Intel Xeon).", "r²SCAN single point with band energies, 2 runs (12 atoms, 3×3×3 k-mesh): 17 s (bands at 3 k-points) and 27 s (bands at 35 k-points) on 4 vCPUs (Intel Xeon).", "r²SCAN+SOC single point with band energies (12 atoms, 3×3×3 k-mesh, with a search for the band edges over many further k-points): 28 s on 16 vCPUs (Intel Xeon).", "Together these used 12 vCPU-minutes."]}}